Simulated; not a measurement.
{"what": "the Si 2p and O 1s XPS lines at a defect", "defect": "a dangling bond on Si, backed by two Si and one O", "place": "0.8 Å into the Si₀.₇₅Ge₀.₂₅ from interface 2, strained Si₀.₇₅Ge₀.₂₅(001) under SiO₂", "stack": "SiO₂ on strained Si₀.₇₅Ge₀.₂₅(001)", "series": ["XPS lines: the dangling bonds of one stack, in a stack of SiO₂ on strained Si₀.₇₅Ge₀.₂₅(001)", "XPS lines: the dangling bond left at site 111 in a stack of SiO₂ on Si(001) (model 3), and in stacks of the same bonding, by the channel's share of Ge"], "model": "The clean cell has 208 atoms and is 10.9 × 10.9 Å in the plane. It repeats 18 Å of Si₀.₇₅Ge₀.₂₅ and 12 Å of amorphous SiO₂, with no vacuum. In the plane the Si₀.₇₅Ge₀.₂₅ has r²SCAN's lattice constant of Si (a = 5.444 Å). The alloy is ordered, but its atoms that bond to the film's anions are all Si, and so are those that bear H. Its band edges are those of a 16-atom cell of another order, which in r²SCAN lay within 0.06 eV (about 10% of the gap) of the mean of six random 64-atom ones. The film is one small, fully bonded network of about 2.2 g/cm³, which stands in for the glass. The channel's atoms with one, two and three bonds to O number 2, 5 and 2 at interface 1, and 2, 5 and 0 at interface 2. The cell has the bonds of a model of SiO₂ on Si(001). That is one of 48 networks that were annealed by switching bonds under a model of springs, with six H atoms on chosen sorts of site. The learned potential PET-MAD relaxed the lowest, and r²SCAN chose among eight for a low energy, a clean gap, a small field in the channel and a usual density. The cell was aged until 47 anneals and pushes with PET-MAD proposed nothing that r²SCAN put 0.01 eV lower. r²SCAN then relaxed its atoms and its period. A real interface has many local structures, and this is only one. The disorder of so small a cell leaves a built-in field of about 0.5 V/nm in the film, in HSE06, which shifts its levels with depth. The alloy's order has two planes of pure Si and two of half Ge in turn, which a trend with depth will follow. The three planes beside interface 2 have no Ge.", "method": "XPS binding energies by ΔSCF in VASP 6.6.1, with plane waves to 420 eV and PAW potentials, in the screened hybrid HSE06, the meta-GGA r²SCAN and the GGA PBEsol, each self-consistent. A binding energy is the total energy with one core electron taken from one atom, less the ground state's, with the atoms held. The valence electrons relax about the hole. The hole is spherical and has no spin, and the other core electrons are frozen, so there are no multiplets, spin–orbit splittings, satellites or widths. The structures were relaxed beforehand in our DFT code's HSE06. The runs have the one k-point (¼, ¼, ¼). The electron leaves the cell, and the hole's periodic images are removed by this study's own solution of Komsa and Pasquarello's model, with the layers' calculated optical permittivities. That leaves a lone hole at its nearest interface, with the thick layer on each side going on for ever, and with any layer of under 8.5 Å between them as it is. No layer has free carriers. The defect has the lowest form that a search found near its site, from starts that were built by rule or proposed by learned potentials. It's named as it was built, and its bonds show what it became. Only a few of the added and near atoms have a hole. Most near ones were picked for a bond to an added atom or for the largest change of their potential in our DFT code, so they aren't typical. Each charge has the spin that a search for lower electronic states found in our DFT code, and keeps it with the hole. Of the charges that stayed at the defect, those given are up to three that HSE06 has lowest as the Fermi level crosses the gap of Si₀.₇₅Ge₀.₂₅, with the one at its top, and the neutral one of a bare O vacancy. None under −4 was tried, and those over +4 only for some impurities and added protons. The defect's own images are removed by that model too, with static permittivities, and its cell is lined up with the clean stack at the far atoms. The PAW files are Ge_d_GW, H, O and Si_GW. VASP's warning from BRMIX comes once, as a charged cell's run starts from neutral atoms' densities, and is harmless there. Where mixing didn't settle, a run went on by direct minimisation, and any error from FEXCP is that first try's.", "known_errors": "Against measurements, this study's HSE06 values (r²SCAN's at metals) were off on average by 0.32 eV (28.4%) in 55 shifts of atoms at interfaces or defects (with the right sign in 50 of the 51 of 0.3 eV or more), 0.33 eV (12.1%) in 16 shifts between layers (with the right sign in 16 of the 16 of 0.3 eV or more) and 0.42 eV (42% of a typical shift of 1 eV) in 38 lines counted from another element's or from a metal's Fermi level. Our marks are 25% with nine right signs in ten for each of the first two groups, and 0.5 eV for the third. By those, the first misses. Without GeO₂'s values, whose miss led us to change Ge's PAW file, the first group was 0.29 eV (26.6%) off, and the first misses. 49 more measured values have no calculated one. A measured peak's assignment to a bonding is itself often inferred, and some were measured on another shell, as Ga's and Ge's 3d. Of the shifts in the first two groups, Si's 36 were 0.20 eV (10.8%) off; O's 12 were 0.50 eV (32.1%) off. As a test of the frozen core, HSE06's shifts between gas molecules were set against all-electron ΔSCF in PySCF: Si 2p was, on average over 5 shifts, 0.26 eV (12%) too large; O 1s was, on average over 15 shifts, 0.02 eV (1%) off. In r²SCAN, a cell of twice the area moved six shifts in three clean stacks by up to 0.04 eV (4% of a shift of 1 eV), and a 4 × 4 mesh of k-points by up to 0.01. A shift between two layers includes this model's interface dipole. Its error can only be judged from the band offsets, which have the functional's own error too. Over this study's defects the size checks average 0.02, 0.03 and 0.07 eV at charges 0, ±1 and ±2 (about 9, 3 and 6% of the initial-state changes), though far-reaching forms have none. At ±3 and ±4, where few have one, the correction for the defect's images averages 0.4 eV (25%). No higher charge has one, so those are the least sure. ", "notes": ["An unpaired electron splits the lines of the atoms that it lies on, and the values are of the mean.", "No value is given where it wasn't run, as r²SCAN's hole had drawn electrons into an empty level. That is so in HSE06 for Si1 in charge +1 and Si1 in charge 0.", "No value is given where the hole pulls an empty level under the filled ones, and draws electrons into it, which sudden photoemission need not do. That is so in r²SCAN and PBEsol for Si1 in charge +1 and Si1 in charge 0, and in PBEsol for O154 in charge +1.", "No value is given where the far atoms' levels don't move as a lone hole would move them, so that its images can't be removed. That is so in r²SCAN for O154 in charge +1."], "conventions": "A shift is positive where the binding energy is higher, and counts from a layer's mean line in the clean stack: Si 2p from that of the Si₀.₇₅Ge₀.₂₅ and O 1s from that of the amorphous SiO₂. A mean line is that of the layer's regular inner atoms, with their mean initial state and the mean screening of up to three of them. A shift's initial-state part is that of the core's Kohn–Sham level in the ground state, and its final-state part is the rest, which comes from how the hole is screened. Each binding energy is calculated as a difference from the same line in a gas, and put on an absolute scale by the measured Si 2p at 107.3 eV in SiH₄ (as given in Ozaki, arXiv:1607.05544, 2016) and O 1s at 539.9 eV in H₂O (as given in Huang, J. Chem. Theory Comput., 20, 7990, 2024). A shift uses no measured value. The valence edge of Si₀.₇₅Ge₀.₂₅ is its bulk's, at the layer's middle in the clean stack, in each functional's own bands, and a crystal's includes spin–orbit coupling. Its distance from this cell's last filled level is our DFT code's, with r²SCAN's for PBEsol. A measurement from the Fermi level is higher by that level's height over the edge. An IAO charge is an atom's charge in our DFT code's intrinsic atomic orbitals, in HSE06, without the hole. Atoms keep their numbers in the clean stack. A depth counts from the plane that divides two layers, which an interface's own atoms can lie on either side of. Both interfaces are strained Si₀.₇₅Ge₀.₂₅(001) under SiO₂. Added atoms follow the last. A change is an atom's binding energy with the defect, less its own in the clean stack. Places in Å count from the defect's centre, with z across the layers. A size check is what a cell of twice the area, relaxed again, would add to a line's initial-state part, going by the potential at that atom in our DFT code's HSE06. The values don't include it.", "mean_lines_of_the_clean_stack": [{"line": "Si 2p", "layer": "Si₀.₇₅Ge₀.₂₅", "inner_atoms": 56, "of_which_a_hole_counts_in_the_mean": 1, "shift_eV": "the zero", "Si 2p binding energy from the valence edge of Si₀.₇₅Ge₀.₂₅, eV": {"HSE06": 99.41, "r²SCAN": 99.53, "PBEsol": 99.84}, "standard_deviation_of_their_initial_state_shifts_in_PBEsol_eV": 0.09, "slope_of_the_layer's_initial_state_shifts_along_z_in_PBEsol_eV_per_nm": -0.04, "part of the line that is screening by the other layers, in the continuum model, eV": 0.02}, {"line": "Si 2p", "layer": "amorphous SiO₂", "inner_atoms": 17, "of_which_a_hole_counts_in_the_mean": 3, "shift_eV": {"HSE06": 4.19, "r²SCAN": 4.3, "PBEsol": 3.9}, "Si 2p binding energy from the valence edge of Si₀.₇₅Ge₀.₂₅, eV": {"HSE06": 103.6, "r²SCAN": 103.83, "PBEsol": 103.75}, "standard_deviation_of_their_initial_state_shifts_in_PBEsol_eV": 0.22, "slope_of_the_layer's_initial_state_shifts_along_z_in_PBEsol_eV_per_nm": 0.67, "part of the line that is screening by the other layers, in the continuum model, eV": -0.24}, {"line": "O 1s", "layer": "amorphous SiO₂", "inner_atoms": 28, "of_which_a_hole_counts_in_the_mean": 3, "shift_eV": "the zero", "O 1s binding energy from the valence edge of Si₀.₇₅Ge₀.₂₅, eV": {"HSE06": 532.59, "r²SCAN": 532.88, "PBEsol": 533.03}, "standard_deviation_of_their_initial_state_shifts_in_PBEsol_eV": 0.15, "slope_of_the_layer's_initial_state_shifts_along_z_in_PBEsol_eV_per_nm": 0.67, "part of the line that is screening by the other layers, in the continuum model, eV": -0.24}], "the_same_atoms_in_the_clean_stack": [{"atom": "Si1", "place": "0.7 Å into the Si₀.₇₅Ge₀.₂₅ from interface 2", "bonds_angstrom": {"H111": 1.462, "O154": 1.637, "Si9": 2.332, "Si10": 2.345}, "iao_charge": 0.69, "Si 2p shift, eV": {"HSE06": 0.91, "r²SCAN": 0.95, "PBEsol": 0.78}, "parts_of_PBEsol's_shift_eV": {"initial_state": 0.18, "final_state": 0.6}}, {"atom": "O154", "place": "0.2 Å into the amorphous SiO₂ from interface 2", "bonds_angstrom": {"Si129": 1.611, "Si1": 1.637}, "bond_angles_degrees": [154], "iao_charge": -0.92, "O 1s shift, eV": {"HSE06": -1.03, "r²SCAN": -1.03, "PBEsol": -1.03}, "parts_of_PBEsol's_shift_eV": {"initial_state": -0.09, "final_state": -0.94}}], "with_the_defect": [{"charge": "+1", "net_spin_moment_mu_B": 0, "Fermi levels at which our DFT code's HSE06 has it lowest of the charges that stayed at the defect, in eV over the valence edge of Si₀.₇₅Ge₀.₂₅ where that layer comes nearest, in a gap of 0.91 eV": [0.0, 0.31], "place": "1.0 Å into the Si₀.₇₅Ge₀.₂₅ from interface 2", "atoms_with_a_hole": [{"atom": "Si1", "which": "0.0 Å from the defect's centre", "place": "1.0 Å into the Si₀.₇₅Ge₀.₂₅ from interface 2", "bonds_angstrom": {"O154": 1.59, "Si10": 2.295, "Si9": 2.313}, "bond_angles_degrees": [117, 119, 121], "iao_charge": 0.89, "size_check_eV": -0.01}, {"atom": "O154", "which": "1.6 Å from the defect's centre", "place": "0.4 Å into the amorphous SiO₂ from interface 2", "bonds_angstrom": {"Si1": 1.59, "Si129": 1.651}, "bond_angles_degrees": [164], "iao_charge": -0.86, "O 1s shift, eV": {"HSE06": -0.14}, "change_eV": {"HSE06": 0.89}, "size_check_eV": 0.01}], "near_atoms_angstrom": {"Si1": [0.0, 0.0, 0.0], "O154": [-0.57, -0.61, -1.35], "Si10": [1.67, -1.17, 1.06], "Si9": [-1.2, 1.58, 1.19], "Si129": [-1.56, -1.25, -2.51], "O187": [2.28, 1.86, -1.33], "Si19": [0.19, -2.48, 2.4], "Si22": [-2.52, 0.16, 2.5], "Si6": [-2.72, 2.67, -0.2], "Si18": [2.98, 0.31, 2.37], "O185": [-2.56, -2.25, -1.73], "Si17": [0.26, 2.99, 2.38], "O156": [-1.75, 3.12, -1.43], "Si4": [2.7, -2.76, -0.36], "O189": [-2.34, -0.01, -3.17], "O178": [1.12, 1.35, -3.61], "Si11": [-1.16, -3.8, 1.0]}, "PBEsol's initial-state changes of the near atoms' lines, with no hole, eV": {"Si1 2p": 1.72, "O154 1s": 1.18, "Si10 2p": 0.59, "Si9 2p": 0.75, "Si129 2p": 0.6, "O187 1s": 0.52, "Si19 2p": 0.43, "Si22 2p": 0.5, "Si6 2p": 0.42, "Si18 2p": 0.33, "O185 1s": 0.49, "Si17 2p": 0.3, "O156 1s": 0.32, "Si4 2p": 0.36, "O189 1s": 0.32, "O178 1s": 0.3, "Si11 2p": 0.27}}, {"charge": "0", "net_spin_moment_mu_B": 1, "hirshfeld_spins_in_dft's_HSE06": {"Si1": 0.53}, "Fermi levels at which our DFT code's HSE06 has it lowest of the charges that stayed at the defect, in eV over the valence edge of Si₀.₇₅Ge₀.₂₅ where that layer comes nearest, in a gap of 0.91 eV": [0.31, 0.91], "place": "0.8 Å into the Si₀.₇₅Ge₀.₂₅ from interface 2", "atoms_with_a_hole": [{"atom": "Si1", "which": "0.0 Å from the defect's centre", "place": "0.8 Å into the Si₀.₇₅Ge₀.₂₅ from interface 2", "bonds_angstrom": {"O154": 1.634, "Si10": 2.321, "Si9": 2.327}, "bond_angles_degrees": [110, 110, 117], "iao_charge": 0.55, "size_check_eV": -0.01}, {"atom": "O154", "which": "1.6 Å from the defect's centre", "place": "0.4 Å into the amorphous SiO₂ from interface 2", "bonds_angstrom": {"Si129": 1.611, "Si1": 1.634}, "bond_angles_degrees": [166], "iao_charge": -0.9, "O 1s shift, eV": {"HSE06": -1.06, "r²SCAN": -1.06, "PBEsol": -1.05}, "parts_of_PBEsol's_shift_eV": {"initial_state": 0.11, "final_state": -1.16}, "change_eV": {"HSE06": -0.04, "r²SCAN": -0.03, "PBEsol": -0.03}, "parts_of_PBEsol's_change_eV": {"initial_state": 0.2, "final_state": -0.23}, "size_check_eV": -0.01}], "near_atoms_angstrom": {"Si1": [0.0, 0.0, 0.0], "O154": [-0.75, -0.91, -1.13], "Si10": [1.41, -1.34, 1.27], "Si9": [-1.34, 1.29, 1.39], "O187": [2.29, 1.68, -1.15], "Si129": [-1.75, -1.5, -2.25], "O156": [-1.94, 2.95, -1.17], "Si19": [0.06, -2.68, 2.63], "O178": [1.07, 1.15, -3.42], "Si17": [0.08, 2.75, 2.57], "Si6": [-2.86, 2.45, 0.07], "Si18": [2.79, 0.08, 2.58], "Si22": [-2.68, -0.02, 2.75], "Si4": [2.52, -2.92, -0.1], "O189": [-2.53, -0.26, -2.95], "Si133": [2.51, 1.35, -2.72], "O185": [-2.78, -2.5, -1.5]}, "PBEsol's initial-state changes of the near atoms' lines, with no hole, eV": {"Si1 2p": 0.32, "O154 1s": 0.2, "Si10 2p": 0.0, "Si9 2p": 0.14, "O187 1s": 0.08, "Si129 2p": 0.06, "O156 1s": 0.02, "Si19 2p": -0.03, "O178 1s": 0.02, "Si17 2p": -0.01, "Si6 2p": 0.04, "Si18 2p": -0.01, "Si22 2p": 0.03, "Si4 2p": 0.0, "O189 1s": -0.04, "Si133 2p": 0.03, "O185 1s": 0.09}}], "median minutes for one hole on 32 CPUs, with each functional starting from the last one's orbitals": {"PBEsol": 4.0, "r²SCAN": 5.9, "HSE06": 20.1}, "run_times": ["single points of the ground state in VASP, in PBEsol, then r²SCAN, then HSE06, 3 runs (207 to 208 atoms): 1,485 to 3,376 s each on 32 vCPUs (AMD EPYC, Intel Xeon).", "single points with a core hole in VASP, in PBEsol, then r²SCAN, then HSE06, 11 runs (207 to 208 atoms): 1,120 to 2,971 s each on 32 vCPUs (AMD EPYC, Intel Xeon).", "single points with a core hole in VASP, in PBEsol, then r²SCAN, 2 runs (207 atoms): 1,133 to 1,429 s each on 32 vCPUs (AMD EPYC).", "single points with a core hole and no empty bands in VASP, from PBEsol's ground state, in PBEsol (207 atoms): 305 s on 32 vCPUs (AMD EPYC)."]}